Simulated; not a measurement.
{"formula": "YBiO3", "space_group": "R3c", "property": "Seebeck coefficient against doping and temperature", "of": {"carriers": "holes"}, "method": {"name": "Boltzmann equation at a constant relaxation time, on HSE06's bands with spin–orbit coupling", "program": "The DFT code and BoltzTraP2 26.3.1", "known_error": "In our only tests with gaps over 1 eV in r²SCAN, on three oxides and TiCoSb, whose gaps reach 2.2 eV, it fell short of all 14 measured coefficients, typically by a third. Our tests had bands that were fitted to HSE06's levels at fewer k-points."}, "notes": ["Each mass is that of one parabolic band with as many holes and the same conductivity or Seebeck coefficient.", "The values without an axis are for grains of all orientations side by side.", "While one sign of carrier conducts, the coefficient depends on how the relaxation time changes with energy, and not on its length. The second set of values has scattering in proportion to the density of states, which in doped crystals missed measurements by more, nearly always falling short, and sometimes had the wrong sign.", "Doping only moves the Fermi level in the static crystal's bands, which is crude at 10²¹ per cm³. Phonon drag and polarons are left out, and whether the crystal can be so doped or so heated isn't calculated.", "The remaining notes are on the crystal's structure and ground state.", "With spin–orbit coupling a gap in r²SCAN is usually too narrow, so it needn't be nearer the real one than the gap without."], "caution": "Some of these results are doubtful; see the notes after them.", "structure": {"cell": {"a": 6.055, "c": 15.025}, "sites": [["Y", "6a", 0, 0, 0], ["Bi", "6a", 0, 0, 0.2119], ["O", "18b", 0.0464, 0.2907, 0.1118]], "relaxed_in": "r²SCAN", "starting_structure": "a calculated one from the Materials Project"}, "values": {"net_doping_per_cm3": [1e+18, 1e+19, 1e+20, 1e+21], "seebeck_coefficient_microvolt_per_K": {"300 K": [726, 527, 330, 142], "600 K": [798, 600, 401, 206], "900 K": [830, 632, 433, 235]}, "seebeck_coefficient_with_scattering_by_density_of_states_microvolt_per_K": {"300 K": [684, 485, 288, 97], "600 K": [750, 551, 353, 157], "900 K": [791, 593, 394, 197]}, "seebeck_coefficient_by_axis_microvolt_per_K": {"a": {"300 K": [726, 528, 331, 146], "600 K": [805, 607, 409, 214], "900 K": [838, 640, 441, 243]}, "c": {"300 K": [725, 526, 329, 138], "600 K": [790, 591, 393, 196], "900 K": [820, 622, 423, 224]}}, "conductivity_over_relaxation_time_1e18_per_ohm_m_s": {"300 K": [0.0076, 0.076, 0.76, 7.5], "600 K": [0.006, 0.06, 0.6, 5.6], "900 K": [0.0045, 0.045, 0.45, 4.2]}, "conductivity_over_relaxation_time_by_axis_1e18_per_ohm_m_s": {"a": {"300 K": [0.0058, 0.058, 0.59, 5.7], "600 K": [0.0048, 0.048, 0.48, 4.5], "900 K": [0.0037, 0.037, 0.37, 3.5]}, "c": {"300 K": [0.011, 0.11, 1.1, 11], "600 K": [0.0085, 0.085, 0.84, 7.8], "900 K": [0.0061, 0.061, 0.6, 5.6]}}, "fermi_level_below_the_valence_band_top_eV": {"300 K": [-0.16, -0.1, -0.03, 0.04], "600 K": [-0.37, -0.25, -0.13, 0.0], "900 K": [-0.61, -0.43, -0.25, -0.06]}, "conductivity_mass_in_electron_masses": {"300 K": [3.7, 3.7, 3.7, 3.8], "600 K": [4.7, 4.7, 4.7, 5.0], "900 K": [6.3, 6.3, 6.3, 6.7]}, "seebeck_mass_in_electron_masses": {"300 K": [6.0, 6.0, 6.0, 5.7], "600 K": [5.3, 5.3, 5.3, 5.1], "900 K": [4.5, 4.5, 4.5, 4.3]}, "highest_power_factor_over_relaxation_time_1e10_W_per_m_K2_s": {"300 K": 15, "600 K": 24, "900 K": 23}, "doping_at_that_power_factor_per_cm3": {"300 K": 8e+20, "600 K": 1e+21, "900 K": 1e+21}, "seebeck_coefficient_at_that_power_factor_microvolt_per_K": {"300 K": 157, "600 K": 206, "900 K": 235}, "gap_of_these_bands_eV": 3.84}, "ground_state": {"method": "r²SCAN", "program": "dft", "energy_above_hull_meV_per_atom": 65, "magnetic_order": "none"}, "notes_on_the_results": {"notes": ["HSE06's levels were calculated at every k-point. A rough fit to them, from r²SCAN's bands, served only to choose the first of those k-points.", "The bands have a gap of 3.84 eV, against a gap of 3.13 eV in r²SCAN with spin–orbit coupling.", "Within 0.3 eV of their top, the valence bands have maxima at the zone-boundary point k = (0, 0, 1.5) (one valley, shared by 2 bands). Here k is in the reciprocal axes of the conventional cell. Valleys with a barrier of under 15 meV between them count as one. Where two bands cross, the interpolation can make the crossing look like a valley.", "The sums count the calculated bands' states within 1.2 eV of the band edges, with BoltzTraP2's limit on the Fermi function's argument (fd._FD_XMAX) set to 60. For the second set, our script finds the mean squared velocity at each energy in bins of 0.005 meV, on up to eight randomly shifted k-meshes.", "BoltzTraP2 interpolated the bands from 193 k-points that symmetry leaves distinct, and misses further points near the edges by about 2 meV. As a check, the sums were repeated with those further points in the interpolation, with other random shifts. That changes the given tables of Seebeck coefficients and conductivities by 2% or less, with a coefficient's size taken as at least 86 μV/K and at most 500.", "The highest power factor is sought among the dopings of 10¹⁷ to 10²¹ per cm³ that give the coefficient the carriers' own sign, and leave the Fermi level within 0.5 eV of the gap. At 600 and 900 K it is still rising at one of those limits.", "The remaining notes are on the crystal's structure and ground state.", "Another structure of this formula, one built by analogy in space group C2/c, lies 14 meV per atom below the crystal.", "Without spin–orbit coupling, a wide gap in r²SCAN of an oxide of Bi is typically within about 10% of the measured edge of absorption."]}, "run_times": {"this_property": ["r²SCAN+SOC single point with band energies, 4 runs (10 atoms, 4×4×4 k-mesh): from 14 s (bands at 32 k-points) to 34 s (bands at 156 k-points) on 16 vCPUs, summing to 81 s.", "r²SCAN+SOC single point with band energies, 2 runs (10 atoms, 4×4×4 k-mesh, bands at 6 k-points): 22 to 24 s each on 4 vCPUs (AMD EPYC).", "Gaussian-process model of a hybrid's correction to the bands, 4 runs: 1 to 3 s each on 4 vCPUs (AMD EPYC), summing to 7 s.", "HSE06+SOC single point with band energies, 6 runs (10 atoms, 3×3×3 k-mesh, light settings): from 77 s (bands at 2 k-points) to 14 min (bands at 119 k-points) on 16 vCPUs, summing to 34 min.", "BoltzTraP2, band interpolation and Boltzmann transport, 2 runs (10 atoms, 12 bands): 31 s (193 irreducible k-points) and 35 s (233 irreducible k-points) on 4 vCPUs (Intel Xeon).", "BoltzTraP2, band interpolation and search for valleys (10 atoms, 12 bands, 193 irreducible k-points): 3 s on 4 vCPUs (Intel Xeon).", "Together these used 9.5 vCPU-hours."]}}